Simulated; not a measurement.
{"formula": "PbMnNpO5", "space_group": "P-1", "property": "effective masses", "method": {"name": "r²SCAN+U without spin–orbit coupling or phonons, as the bare bands' conductivity masses, averaged over each edge's carriers at 300 K", "program": "The DFT code and BoltzTraP2 26.3.1"}, "notes": ["A carrier's mass is the harmonic mean over directions.", "The distance to the next band is the least at one k-point, among the states within 0.1 eV of the edge.", "A density-of-states mass is that of one band with both spins which would hold as many carriers.", "The moments are held in their order, which a real crystal may have lost at 300 K. Another order, even of nearly the same energy, can halve or double a heavy mass.", "These masses can depend strongly on the U, and with the same U two codes differed by a quarter in one of our tests. Real carriers in such a crystal may hop as small polarons, which are left out.", "In reality an actinide's 5f bands are much changed by spin–orbit coupling and by correlation, which are left out, so the figures for any edge that is made of them are only a rough guide.", "Coordinates of k are in the reciprocal axes of the conventional cell.", "The remaining notes are on the crystal's structure and ground state.", "A partly filled 5f shell has several states in r²SCAN, and a calculation can end in one that is up to 0.1 eV per atom above the lowest, with another gap and another ranking of the magnetic orders. An order of the 5f electrons can distort a crystal far more here than it really does: in our tests it strained a cubic one by 3.5%.", "The ground state's moments on neptunium are the spins alone, without the orbital moments that spin–orbit coupling brings. The real moments on neptunium, and their order, may be quite different, or they may vanish.", "r²SCAN puts the filled 5f levels of neptunium too high and the empty ones too low, so the real gap may be much wider than r²SCAN's, as it was by 1.5 to 2 eV in our tests of three dioxides.", "With spin–orbit coupling a gap in r²SCAN+U is usually too narrow, so it needn't be nearer the real one than the gap without.", "r²SCAN+U can choose the wrong magnetic order, or give one to a crystal that really has none."], "caution": "Some of these results are doubtful; see the notes after them.", "values": {"electron_mass_mₑ": 3.7, "electron_masses_by_direction_mₑ": {"at 3° from [111]": 1.4, "at 15° from [1−10]": 14, "at 13° from [11−1]": 28}, "electron_density_of_states_mass_mₑ": 4.0, "effective_density_of_conduction_states_at_300_K_per_cm3": 2e+20, "conduction_bottom_at": "Γ", "distance_to_the_next_conduction_band_of_its_spin_eV": 0.01, "distance_to_the_conduction_bottom_of_the_other_spin_eV": 0.29, "hole_mass_mₑ": 6.3, "hole_masses_by_direction_mₑ": {"at 13° from [01−1]": 3.9, "at 6° from [011]": 8.5, "at 11° from the normal to the bc plane": 9.6}, "hole_density_of_states_mass_mₑ": 5.6, "effective_density_of_valence_states_at_300_K_per_cm3": 3.3e+20, "valence_top_at": "near k = (−0.14, 0.09, 0.26)", "distance_to_the_next_valence_band_of_its_spin_eV": 0.01, "distance_to_the_valence_top_of_the_other_spin_eV": 1.04}, "structure": {"cell": {"a": 5.925, "b": 6.321, "c": 7.952, "alpha": 100.39, "beta": 110.16, "gamma": 108.35}, "sites": [["Pb", "2i", 0.0822, 0.4434, 0.7575], ["Mn", "2i", 0.3987, 0.0305, 0.7082], ["Np", "1a", 0, 0, 0], ["Np", "1h", 0.5, 0.5, 0.5], ["O", "2i", 0.2047, 0.8506, 0.1716], ["O", "2i", 0.2066, 0.3515, 0.224], ["O", "2i", 0.2701, 0.6946, 0.5425], ["O", "2i", 0.2708, 0.0934, 0.9097], ["O", "2i", 0.293, 0.2515, 0.5753]], "relaxed_in": "r²SCAN+U (U = 1.7 eV on Mn)", "starting_structure": "a calculated one from the Alexandria database"}, "ground_state": {"method": "r²SCAN+U", "program": "dft", "energy_above_hull_meV_per_atom": 42, "magnetic_order": "ferromagnetic"}, "notes_on_the_results": {"notes": ["The gap of these bands, 1.49 eV, is well under HSE06's, 2.51, so their edges may be other states than the real ones, or have other shapes.", "The remaining notes are on the crystal's structure and ground state.", "The crystal's relaxation began in space group C2/c with 16 atoms in the primitive cell, and didn't keep that symmetry."], "on_the_method": {"known_error": "We have no test on magnets or on bands as narrow as its electrons' and holes', whose masses depend strongly on the functional and the U, and whose real carriers often hop as small polarons."}}, "run_times": {"this_property": ["r²SCAN+U single point with band energies, 6 runs (16 atoms, 168 k-points, spin-polarised): from 88 s (bands at 1 k-point) to 2.9 min (bands at 320 k-points) on 16 vCPUs (Intel Xeon), summing to 12 min.", "BoltzTraP2, band interpolation and Boltzmann transport (16 atoms, 13 bands, 632 irreducible k-points): 12 s on 4 vCPUs (Intel Xeon).", "Together these used 3.1 vCPU-hours."]}}